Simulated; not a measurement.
{"formula": "BiCrSbO6", "space_group": "P4_2nm", "property": "phonon spectrum", "method": {"name": "harmonic phonons by finite displacements in r²SCAN+U", "program": "The DFT code for the forces and phonopy 4.13 for the dynamical matrices, with our own scripts for the force constants, their interpolation and the sums", "known_error": "In our tests of r²SCAN on magnetic insulators, mostly with a U, the highest optical frequency at Γ, without any longitudinal shift, was typically 1% from the measured one and at worst 35% (17 crystals), and the entropy, which lacks the spins' part, up to 22% too low (4). Those tests had phonopy's usual interpolation, and not this one, which hasn't been tested against measurement. It's least sure for the softest sound waves, which it can make too stiff or too soft, and so for the displacements, above all in layers, chains or molecules."}, "notes": ["The force constants are from frozen waves at 8 distinct wavevectors, on a superlattice that is at least 9 Å across.", "Its magnetic state has less symmetry than its space group, as has any distortion that comes with it, which can split modes, and where it makes two kinds of one named point, the softer is listed.", "On a superlattice under 10 Å across the displacements may be off by 5% or more, since it has few of the long waves on which they rest.", "The sums over the modes are given whether or not the crystal survives to each temperature, and leave out anharmonicity, thermal expansion and the spins' part.", "An instability between the calculated wavevectors could be missed, as could a weak one to a uniform strain.", "The Debye temperature is that of a Debye spectrum with the same mean frequency, and can lie far from the usual one, which rests on the sound waves.", "The vibrations are calculated without spin–orbit coupling, which can shift them with such heavy atoms.", "The remaining notes are on the crystal's structure and ground state.", "A non-collinear magnetic order, of which none was calculated, may be lower.", "In our tests on oxides, the gap in r²SCAN with a U missed measured ones by 0.5 eV on average, and was about as often too wide as too narrow.", "r²SCAN+U can choose the wrong magnetic order, or give one to a crystal that really has none."], "caution": "Some of these results are doubtful; see the notes after them.", "structure": {"cell": {"a": 4.777, "c": 9.63}, "sites": [["Bi", "2a", 0, 0, 0], ["Cr", "2a", 0, 0, 0.3305], ["Sb", "2a", 0, 0, 0.6674], ["O", "4c", 0.1752, 0.1752, 0.5001], ["O", "4c", 0.2032, 0.2032, 0.8174], ["O", "4c", 0.2028, 0.2028, 0.1816]], "relaxed_in": "r²SCAN+U (U = 1 eV on Cr)", "starting_structure": "a calculated one from the Alexandria database"}, "values": {"has_imaginary_modes": false, "highest_frequency_cm-1": 716, "optical_frequencies_at_gamma_cm-1": [65, 65, 105, 126, 133, 134, 150, 151, 172, 211, 217, 219, 222, 222, 238, 238, 262, 262, 273, 285, 285, 286, 310, 311, 323, 348, 360, 396, 396, 414, 429, 451, 451, 468, 475, 475, 491, 500, 505, 505, 537, 537, 551, 577, 578, 582, 584, 672, 682, 710, 716], "frequencies_at_zone_boundary_cm-1": {"Z": [45, 45, 58, 58, 114, 114, 115, 115, 133, 133, 165, 165, 192, 192, 216, 216, 244, 244, 250, 250, 261, 261, 285, 285, 312, 312, 314, 314, 355, 355, 406, 406, 429, 429, 441, 441, 469, 469, 484, 484, 504, 504, 539, 539, 547, 547, 577, 577, 582, 582, 678, 678, 713, 713], "M": [54, 54, 79, 79, 98, 98, 156, 156, 165, 165, 196, 196, 206, 206, 214, 214, 222, 222, 247, 247, 262, 262, 264, 264, 315, 315, 322, 322, 345, 345, 409, 409, 413, 413, 452, 452, 461, 461, 485, 485, 493, 493, 511, 511, 537, 537, 580, 580, 626, 626, 662, 662, 715, 715], "A": [56, 57, 84, 84, 125, 128, 134, 135, 182, 182, 194, 194, 197, 198, 212, 212, 216, 217, 245, 249, 250, 250, 259, 264, 322, 325, 329, 329, 344, 345, 403, 417, 417, 423, 439, 441, 453, 455, 476, 493, 493, 508, 509, 510, 541, 541, 579, 579, 626, 630, 658, 665, 713, 716], "X": [87, 88, 97, 97, 121, 121, 139, 141, 163, 163, 164, 166, 178, 179, 204, 204, 227, 230, 235, 241, 257, 257, 291, 291, 299, 299, 327, 328, 335, 337, 383, 395, 416, 418, 424, 429, 464, 466, 493, 496, 502, 503, 512, 516, 553, 553, 588, 588, 623, 628, 648, 648, 687, 689], "R": [92, 92, 100, 100, 126, 126, 136, 136, 150, 150, 177, 177, 190, 190, 207, 207, 219, 219, 240, 240, 246, 246, 287, 287, 301, 301, 330, 330, 338, 338, 383, 383, 419, 419, 435, 435, 452, 452, 494, 494, 507, 507, 516, 516, 555, 555, 588, 588, 624, 624, 647, 647, 688, 688]}, "dispersion_cm-1": {"(ζ, 0, 0)": {"ζ = 0": [0, 0, 0, 65, 65, 105, 126, 133, 134, 150, 151, 172, 211, 217, 219, 222, 222, 238, 239, 262, 262, 273, 285, 285, 286, 310, 311, 323, 348, 360, 396, 396, 414, 429, 451, 451, 468, 475, 475, 491, 500, 505, 505, 537, 537, 551, 577, 578, 583, 584, 672, 682, 710, 716], "ζ = 1/4*": [54, 70, 75, 86, 93, 113, 126, 138, 144, 150, 151, 177, 194, 204, 215, 217, 228, 238, 240, 258, 267, 270, 272, 282, 302, 306, 310, 328, 342, 351, 392, 403, 419, 426, 428, 441, 463, 466, 484, 494, 500, 508, 510, 528, 548, 552, 577, 581, 593, 603, 667, 670, 695, 704], "ζ = 1/2": [87, 87, 97, 97, 121, 121, 140, 140, 163, 163, 165, 165, 180, 180, 205, 205, 228, 228, 239, 239, 257, 257, 290, 290, 298, 298, 328, 328, 337, 337, 389, 389, 417, 417, 426, 426, 465, 465, 494, 494, 503, 503, 514, 514, 553, 553, 588, 588, 624, 624, 648, 648, 688, 688]}, "(ζ, ζ, 0)": {"ζ = 0": [0, 0, 0, 65, 65, 105, 126, 133, 134, 150, 151, 172, 211, 217, 219, 222, 222, 238, 239, 262, 262, 273, 285, 285, 286, 310, 311, 323, 348, 360, 396, 396, 414, 429, 451, 451, 468, 475, 475, 491, 500, 505, 505, 537, 537, 551, 577, 578, 583, 584, 672, 682, 710, 716], "ζ = 1/4*": [42, 63, 70, 97, 108, 120, 144, 149, 151, 159, 161, 178, 185, 203, 207, 224, 229, 240, 246, 249, 262, 268, 275, 278, 292, 306, 321, 333, 336, 350, 401, 403, 419, 422, 433, 445, 452, 467, 476, 490, 499, 508, 515, 522, 542, 557, 578, 581, 601, 614, 652, 673, 693, 708], "ζ = 1/2": [54, 54, 79, 79, 98, 98, 156, 156, 165, 165, 196, 196, 206, 206, 214, 214, 222, 222, 247, 247, 262, 262, 264, 264, 315, 315, 322, 322, 345, 345, 409, 409, 413, 413, 452, 452, 461, 461, 485, 485, 493, 493, 511, 511, 537, 537, 580, 580, 626, 626, 662, 662, 715, 715]}, "(0, 0, ζ)": {"ζ = 0": [0, 0, 0, 65, 65, 105, 126, 133, 134, 150, 151, 172, 211, 217, 219, 222, 222, 238, 239, 262, 262, 273, 285, 285, 286, 310, 311, 323, 348, 360, 396, 396, 414, 429, 451, 451, 468, 475, 475, 491, 500, 505, 505, 537, 537, 551, 577, 578, 583, 584, 672, 682, 710, 716], "ζ = 1/4*": [28, 28, 62, 63, 64, 113, 122, 122, 131, 158, 159, 159, 201, 206, 218, 219, 230, 241, 241, 261, 262, 267, 285, 285, 297, 311, 312, 322, 350, 359, 400, 400, 430, 432, 441, 441, 469, 477, 480, 480, 505, 505, 521, 538, 538, 552, 575, 580, 582, 583, 674, 681, 710, 715], "ζ = 1/2": [45, 45, 58, 58, 114, 114, 115, 115, 133, 133, 165, 165, 192, 192, 216, 216, 244, 244, 250, 250, 261, 261, 285, 285, 312, 312, 314, 314, 355, 355, 406, 406, 429, 429, 441, 441, 469, 469, 484, 484, 504, 504, 539, 539, 547, 547, 577, 577, 582, 582, 678, 678, 713, 713]}}, "density_of_states": {"bin_width_cm-1": 40, "percent_of_modes": [0, 4, 6, 8, 8, 8, 9, 6, 7, 2, 9, 5, 9, 5, 5, 3, 4, 4]}, "mean_frequency_cm-1": 350, "mean_frequency_by_element_cm-1": {"Bi": 129, "Cr": 294, "Sb": 225, "O": 417}, "debye_temperature_of_the_mean_frequency_K": 672, "widest_gap_cm-1": 16, "branch_groups": [{"branches": 30, "range_cm-1": [0, 360], "kinetic_energy_percent": {"O": 46, "Bi": 20, "Sb": 18, "Cr": 17}}, {"branches": 20, "range_cm-1": [376, 630], "kinetic_energy_percent": {"O": 92}}, {"branches": 4, "range_cm-1": [646, 716], "kinetic_energy_percent": {"O": 98}}], "zero_point_energy_meV_per_atom": 65.1, "vibrational_free_energy_meV_per_atom": {"50 K": 65, "100 K": 64, "200 K": 55, "298 K": 38, "600 K": -48, "1000 K": -218}, "vibrational_entropy_J_per_K_mol_atoms": {"50 K": 1.2, "100 K": 4.6, "200 K": 12.4, "298 K": 19.3, "600 K": 34.4, "1000 K": 46.6}, "isochoric_heat_capacity_J_per_K_mol_atoms": {"50 K": 2.7, "100 K": 7.6, "200 K": 15.2, "298 K": 19.3, "600 K": 23.2, "1000 K": 24.3}, "isochoric_specific_heat_at_298_K_J_per_g_K": 0.362, "mean_on_site_force_constant_N_per_m": {"Bi": 284, "Cr": 296, "Sb": 473, "O": 191}, "rms_displacement_along_one_axis_at_298_K_Å": {"Bi": 0.066, "Cr": 0.059, "Sb": 0.056, "O": 0.083}, "rms_displacement_along_one_axis_at_0_K_Å": {"Bi": 0.028, "Cr": 0.036, "Sb": 0.029, "O": 0.057}, "rms_displacement_by_axis_at_298_K_Å": {"Bi": {"c": 0.054, "perpendicular to c": 0.071}, "Cr": {"c": 0.053, "perpendicular to c": 0.062}, "Sb": {"c": 0.049, "perpendicular to c": 0.059}, "O": {"c": 0.071, "perpendicular to c": 0.089}}}, "ground_state": {"method": "r²SCAN+U", "program": "dft", "energy_above_hull_meV_per_atom": 121, "magnetic_order": "antiferromagnetic"}, "notes_on_the_results": {"notes": ["For the interpolation, each force constant is shared among its pair's periodic images, with weights that fall as the seventh power of their distance, and the shares are then adjusted to meet Born and Huang's conditions of rotational invariance and zero stress. That leaves the modes at the superlattice's own wavevectors as they were calculated.", "With so small a gap the electrons are smeared by 0.15 eV, as a metal's are, which can put some of them across it.", "The band gap in r²SCAN+U is too small for Born charges, so the LO–TO splitting is left out near Γ, and the top of each band of modes may be too low. So may the highest frequency, and any gap between the bands may be too wide or not be real.", "The zone's boundary is listed only where a wave doubles the cell. The softest mode there has 66% of its kinetic energy on Bi, 17% on Sb and 12% on O, and moves the atoms mostly perpendicular to c. Bi moves furthest.", "The forces are those of its calculated antiferromagnetic order at 0 K.", "The dispersion's lines are in the reciprocal axes of the conventional cell, and run from Γ up to the wave that doubles the primitive cell. A point with * is interpolated, which is least sure for the lowest branches, and can make a real mode imaginary, or an imaginary one real. On a superlattice under 10 Å across, a low mode with * can be off by half or more, as one was in our test of HfVGe. The moments make some equivalent directions unlike. Each line is only one of those, and its indices don't say which. Without the LO–TO splitting, its longitudinal modes may be too low at ζ = 0, and any interpolated point is less sure.", "The remaining notes are on the crystal's structure and ground state.", "The ground state's band edges weren't searched for again with spin–orbit coupling, so its gap with that may be too wide."]}, "run_times": {"this_property": ["r²SCAN+U single point, 244 runs (spin-polarised): from 71 s (36 atoms, 96 k-points) to 8.4 min (72 atoms, 48 k-points) on 16 vCPUs (AMD EPYC), summing to 17 h.", "phonopy, phonon spectrum and thermal properties from given force constants (18 atoms): 2 s on 4 vCPUs (AMD EPYC).", "phonopy, phonon spectrum and thermal properties from given force constants (18 atoms): 5 s on 1 vCPU (Intel Xeon).", "phonopy, phonon density of states from given force constants (18 atoms): 2 s on 1 vCPU (Intel Xeon).", "phonopy, phonon dispersion from given force constants (18 atoms): 1 s on 1 vCPU (Intel Xeon).", "Together these used 274 vCPU-hours."]}}